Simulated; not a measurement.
{"formula": "Ge2SiAs3", "space_group": "C2/m", "property": "point defect", "of": {"defect": "S on As's site", "site": ["As", "4i", 0.3406, 0, 0.3256]}, "method": {"name": "DD-RSH-CAM supercell at one k-point, with the atoms held where r²SCAN+rVV10 left them after a search in PBEsol, and corrected for its size", "program": "VASP 6.6.1, with our DFT code for the band gap and the permittivities, and pydefect 0.10.1 for the correction", "known_error": "Seventeen donors' levels were 0.19 eV from measured ones on average, but the six deeper than 0.1 eV were 0.4 off and the worst 1.7."}, "notes": ["Charges from +1 to −1 were calculated, in a supercell of 48 atoms whose images lie 9.8 Å apart. There, at one mean-value k-point, away from Γ, VASP relaxed 13 defect structures with PBEsol, and then, with r²SCAN+rVV10, the best at each charge that the defect held. A relaxation stops, often at its first step in the second functional, once it is predicted to gain under 4 meV more in the first or 8 meV in the second, and that gain is counted. One that runs out of steps may have up to 50 meV left. The size correction (after Kumagai and Oba) uses a static permittivity of 10.0 to 13.4 by axis. Of three sites it is on the one that is lowest at a charge of +1, by 0.05 and 0.09 eV in PBEsol. Its other charges were started only there, and on another site its levels may differ.", "Only the nearest neighbours are listed, so longer bonds may be left out.", "A shallow level's depth isn't the hybrid's own, since the model takes its mass and permittivity from the study in r²SCAN."], "caution": "The crystal's structure or ground state is in some doubt; see the notes after the results.", "values": {"host_band_gap_eV": 1.11, "stable_charges": [1, 0], "transition_levels": [{"charges": "+1/0", "above_valence_band_eV": 1.07, "below_conduction_band_eV": 0.04, "kind": "shallow donor"}]}, "structure": {"cell": {"a": 16.115, "b": 3.741, "c": 9.607, "beta": 104.11}, "sites": [["Ge", "4i", 0.0685, 0, 0.0895], ["Ge", "4i", 0.2598, 0, 0.7049], ["Si", "4i", 0.371, 0, 0.5799], ["As", "4i", 0.0385, 0, 0.3313], ["As", "4i", 0.3406, 0, 0.3256], ["As", "4i", 0.3428, 0, 0.9547]], "relaxed_in": "r²SCAN+rVV10", "starting_structure": "a calculated one, made by putting other elements into a structure from the Materials Project or the Crystallography Open Database and relaxing it with the learned potential PET-OMat"}, "ground_state": {"method": "r²SCAN+rVV10", "program": "our DFT code", "energy_above_hull_meV_per_atom": 4, "magnetic_order": "none"}, "notes_on_the_results": {"notes": ["VASP then ran DD-RSH-CAM on three of the defect's structures and on the perfect cell, with the atoms held. Those are the states that were stable in r²SCAN or might become so, and the hybrid hasn't tested any other charge. The valence-band top is the perfect cell's highest level, moved by r²SCAN's step from its k-point to the true top, and the gap of 1.1 eV is DD-RSH-CAM's by our DFT code. DD-RSH-CAM's share of exact exchange falls from 100% at short range to 9% at long range, which is the inverse of the crystal's electronic permittivity, and is half way between at 0.4 Å.", "As the Fermi level rises through the gap, the defect's charge goes from +1 to 0. (+1/0) is shallow: no deeper state of its electron was found, and a hydrogen-like model with a calculated band mass of 0.4 free-electron masses binds it by roughly 0.038 eV. No negative state was found to be stable in the gap (though the crossing (+1/−1) lies only 0.23 eV inside the conduction band).", "Counting from the valence-band top, the study from r²SCAN+rVV10's energies, in HSE06's gap of 1.1 eV, has (+1/0) shallow, about 0.038 eV from the conduction-band bottom by a hydrogen-like model.", "At a charge of +1, it has 1 Si at 2.23 Å and 2 Ge at 2.40 Å, where As had 1 Si at 2.37 Å and 2 Ge at 2.44 Å, and lies 0.4 Å off the site.", "The remaining notes are on the crystal's structure and ground state.", "At its size, the gap in r²SCAN+rVV10 is typically 20 to 40% too narrow, by our tests, and can be under half the real one."]}, "run_times": {"this_property": ["Our DFT code, r²SCAN DFPT permittivity and Born charges with their ground state (12 atoms, 96 k-points, 432-point k-mesh for the density and further k-points of its own for the field's response): 2.2 min on 16 vCPUs (AMD EPYC).", "Our DFT code, RPA@r²SCAN dielectric matrix at one q-point with its ground state (12 atoms, 3 k-points, 1,172 empty bands, 150 eV screening cutoff): 25 s on 16 vCPUs (Intel Xeon).", "Our DFT code, DD-RSH-CAM single point (12 atoms, 60 k-points): 2.1 min on 16 vCPUs (Intel Xeon).", "Our DFT code, DD-RSH-CAM's screened stand-in single point with band energies (12 atoms, 60 k-points, bands at 6 k-points): 4.4 min on 16 vCPUs (Intel Xeon).", "Our DFT code, r²SCAN single point, 2 runs (12 atoms): 9 s (36 k-points) and 20 s (144 k-points) on 4 vCPUs (AMD EPYC).", "Our DFT code, r²SCAN single point with band energies (12 atoms, 96 k-points, bands at 140 k-points): 13 s on 16 vCPUs (AMD EPYC).", "Our DFT code, r²SCAN single point with band energies, 2 runs (12 atoms, 96 k-points): 17 s (bands at 14 k-points) and 18 s (bands at 15 k-points) on 4 vCPUs (AMD EPYC).", "Our DFT code, HSE06 single point with band energies (12 atoms, 60 k-points, bands at 6 k-points): 4.5 min on 16 vCPUs (Intel Xeon).", "Our DFT code, r²SCAN single point with band energies (12 atoms, 81 k-points, bands at 4 k-points): 16 s on 4 vCPUs (Intel Xeon).", "Our DFT code, r²SCAN DFPT Γ-point phonons, permittivity and Born charges with their ground state (12 atoms, 96 k-points, 432-point k-mesh for the density and further k-points of its own for the field's response): 5.2 min on 16 vCPUs (Intel Xeon).", "pydefect, finite-size charge corrections, 14 runs: 2 to 3 s each on 4 vCPUs, summing to 37 s.", "Its runs, timed or not, include those on the perfect crystal, and the semilocal search for the defect's structures."]}}